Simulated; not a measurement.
{"material": "amorphous B₀.₅Si₀.₅O₁.₅N₀.₁₇ on GaN", "family": "amorphous insulators on GaN and silicon carbide", "design": {"channel": "GaN", "host": "Si", "guest": "B", "share": 0.5, "nitrogen": 0.1}, "what": "one periodic stack of amorphous B₀.₅Si₀.₅O₁.₅N₀.₁₇ and GaN(0001), with two interfaces", "formula": "Ga120B25H18N129O83Si25", "method": "Quenched from the melt with the learned potential PET-MAD, and partly relaxed in r²SCAN with the channel's inner planes held. The barriers use this stack's line-up, HSE06 edges for the channel, and dielectric-dependent PBE0 edges for the vibrating glass. The channel is two mirrored halves, whose backs are capped with hydrogen and face each other across a gap.", "check_against_measurements": {"summary": "Barriers for holes were compared with 18 photoemission values from three groups, mostly of simple oxides on GaN. A change of insulator within one group's values was 0.63 eV off, against 1.03 eV for predicting no change, but among the metal oxides alone it was hardly better than predicting no change. Barriers for electrons failed the same check (1.6 eV off, no better than no change), and oxynitrides, the interface's own dipole and the other properties are unchecked.", "properties": {"barrier for holes": {"bar": "missed, with an error in a change of 0.63 eV, where 0.5 was allowed and predicting no change gives 1.03", "least_change_taken_as_resolved": "0.65 eV"}}, "failed": {"barrier for electrons": "an error in a change of 1.63 eV, against a bar of 0.50 and 1.60 for predicting no change"}}, "caveats": ["The hybrid's gaps of these glasses can miss those of real films by about 2 eV either way. Silica's is 9.9 eV against a measured 8.9 (Afanas'ev and Stesmans, 2000), and MgO's barriers on GaN are 2.3 eV for holes and 0.1 for electrons, against a measured 1.2 and 2.8 (Supardan and colleagues, 2019)."], "caution": "Some of these results are doubtful; see the notes after them.", "against_photoemission": "This very pair wasn't compared. In the check's SiO₂ on GaN, the barrier for holes is within 0.1 eV of the median of 2 series of measurements (whose values span 1.2 eV). Nitrogen moves the valence edge, and this design may miss by another amount.", "quench_ps": 13.8, "barriers_ev": {"electrons": 3.841, "holes": 1.787}, "r2scan_gap_at_one_k_point_ev": 1.893, "largest_force_left_ev_angstrom": 0.072, "structure_from_learned_potential": {"lattice_angstrom": [[9.567, 5.524, 0.0], [-9.567, 5.524, 0.0], [0.0, 0.0, 47.764]], "sites_fractional": [["Ga", 0.0068, 0.4995, 0.5864], ["Ga", 0.1788, 0.8419, 0.5881], ["Ga", 0.0044, 0.009, 0.5874], ["Ga", 0.1708, 0.334, 0.5873], ["Ga", 0.329, 0.667, 0.5816], ["Ga", 0.3339, 0.1655, 0.5858], ["Ga", 0.5057, 0.514, 0.5886], ["Ga", 0.6675, 0.8451, 0.5859], ["Ga", 0.5148, 0.0049, 0.592], ["Ga", 0.6664, 0.3304, 0.5831], ["Ga", 0.8254, 0.6664, 0.5911], ["Ga", 0.8197, 0.1371, 0.5908], ["N", 0.1649, 0.6703, 0.5723], ["N", 0.3417, 0.0046, 0.5724], ["N", 0.1704, 0.1721, 0.5729], ["N", 0.3319, 0.4999, 0.5743], ["N", 0.4927, 0.8326, 0.5731], ["N", 0.503, 0.3421, 0.5759], ["N", 0.6701, 0.6758, 0.5734], ["N", 0.8403, 0.9972, 0.5707], ["N", 0.6738, 0.1692, 0.574], ["N", 0.8364, 0.5024, 0.5761], ["N", 0.0015, 0.8342, 0.5781], ["N", 0.995, 0.3218, 0.5766], ["Ga", 0.1661, 0.6682, 0.532], ["Ga", 0.335, 0.0, 0.5332], ["Ga", 0.1663, 0.1666, 0.5326], ["Ga", 0.333, 0.4988, 0.5326], ["Ga", 0.5002, 0.8353, 0.5325], ["Ga", 0.4992, 0.3342, 0.5332], ["Ga", 0.6681, 0.6689, 0.5333], ["Ga", 0.8345, 0.0004, 0.5318], ["Ga", 0.6672, 0.1647, 0.5332], ["Ga", 0.8347, 0.5019, 0.5334], ["Ga", 0.0001, 0.8338, 0.5348], ["Ga", 0.9979, 0.3293, 0.5344], ["N", 0.0, 0.5, 0.5196], ["N", 0.1667, 0.8333, 0.5196], ["N", 0.0, 0.0, 0.5196], ["N", 0.1667, 0.3333, 0.5196], ["N", 0.3333, 0.6667, 0.5196], ["N", 0.3333, 0.1667, 0.5196], ["N", 0.5, 0.5, 0.5196], ["N", 0.6667, 0.8333, 0.5196], ["N", 0.5, 0.0, 0.5196], ["N", 0.6667, 0.3333, 0.5196], ["N", 0.8333, 0.6667, 0.5196], ["N", 0.8333, 0.1667, 0.5196], ["Ga", 0.0, 0.5, 0.4787], ["Ga", 0.1667, 0.8333, 0.4787], ["Ga", 0.0, 0.0, 0.4787], ["Ga", 0.1667, 0.3333, 0.4787], ["Ga", 0.3333, 0.6667, 0.4787], ["Ga", 0.3333, 0.1667, 0.4787], ["Ga", 0.5, 0.5, 0.4787], ["Ga", 0.6667, 0.8333, 0.4787], ["Ga", 0.5, 0.0, 0.4787], ["Ga", 0.6667, 0.3333, 0.4787], ["Ga", 0.8333, 0.6667, 0.4787], ["Ga", 0.8333, 0.1667, 0.4787], ["N", 0.1667, 0.6667, 0.4653], ["N", 0.3333, 1.0, 0.4653], ["N", 0.1667, 0.1667, 0.4653], ["N", 0.3333, 0.5, 0.4653], ["N", 0.5, 0.8333, 0.4653], ["N", 0.5, 0.3333, 0.4653], ["N", 0.6667, 0.6667, 0.4653], ["N", 0.8333, 1.0, 0.4653], ["N", 0.6667, 0.1667, 0.4653], ["N", 0.8333, 0.5, 0.4653], ["N", 0.0, 0.8333, 0.4653], ["N", 1.0, 0.3333, 0.4653], ["Ga", 0.1667, 0.6667, 0.4243], ["Ga", 0.3333, 1.0, 0.4243], ["Ga", 0.1667, 0.1667, 0.4243], ["Ga", 0.3333, 0.5, 0.4243], ["Ga", 0.5, 0.8333, 0.4243], ["Ga", 0.5, 0.3333, 0.4243], ["Ga", 0.6667, 0.6667, 0.4243], ["Ga", 0.8333, 1.0, 0.4243], ["Ga", 0.6667, 0.1667, 0.4243], ["Ga", 0.8333, 0.5, 0.4243], ["Ga", 0.0, 0.8333, 0.4243], ["Ga", 1.0, 0.3333, 0.4243], ["N", 0.0, 0.5, 0.4109], ["N", 0.1667, 0.8333, 0.4109], ["N", 0.0, 0.0, 0.4109], ["N", 0.1667, 0.3333, 0.4109], ["N", 0.3333, 0.6667, 0.4109], ["N", 0.3333, 0.1667, 0.4109], ["N", 0.5, 0.5, 0.4109], ["N", 0.6667, 0.8333, 0.4109], ["N", 0.5, 0.0, 0.4109], ["N", 0.6667, 0.3333, 0.4109], ["N", 0.8333, 0.6667, 0.4109], ["N", 0.8333, 0.1667, 0.4109], ["Ga", 0.0, 0.5, 0.3699], ["Ga", 0.1667, 0.8333, 0.3699], ["Ga", 0.0, 0.0, 0.3699], ["Ga", 0.1667, 0.3333, 0.3699], ["Ga", 0.3333, 0.6667, 0.3699], ["Ga", 0.3333, 0.1667, 0.3699], ["Ga", 0.5, 0.5, 0.3699], ["Ga", 0.6667, 0.8333, 0.3699], ["Ga", 0.5, 0.0, 0.3699], ["Ga", 0.6667, 0.3333, 0.3699], ["Ga", 0.8333, 0.6667, 0.3699], ["Ga", 0.8333, 0.1667, 0.3699], ["N", 0.1667, 0.6667, 0.3565], ["N", 0.3333, 1.0, 0.3565], ["N", 0.1667, 0.1667, 0.3565], ["N", 0.3333, 0.5, 0.3565], ["N", 0.5, 0.8333, 0.3565], ["N", 0.5, 0.3333, 0.3565], ["N", 0.6667, 0.6667, 0.3565], ["N", 0.8333, 1.0, 0.3565], ["N", 0.6667, 0.1667, 0.3565], ["N", 0.8333, 0.5, 0.3565], ["N", 0.0, 0.8333, 0.3565], ["N", 1.0, 0.3333, 0.3565], ["H", 0.3333, 1.0, 0.3352], ["H", 0.1667, 0.1667, 0.3352], ["H", 0.3333, 0.5, 0.3352], ["H", 0.5, 0.8333, 0.3352], ["H", 0.6667, 0.6667, 0.3352], ["H", 0.6667, 0.1667, 0.3352], ["H", 0.8333, 0.5, 0.3352], ["H", 0.0, 0.8333, 0.3352], ["H", 1.0, 0.3333, 0.3352], ["Ga", 0.0099, 0.5002, 0.0007], ["Ga", 0.1716, 0.8339, 0.9994], ["Ga", 0.0127, 0.0085, 0.0034], ["Ga", 0.1764, 0.3347, 0.9997], ["Ga", 0.3454, 0.6638, 0.9986], ["Ga", 0.3414, 0.1672, 0.0011], ["Ga", 0.5057, 0.5037, 0.0014], ["Ga", 0.6881, 0.8393, 0.9983], ["Ga", 0.5104, 0.998, 0.9983], ["Ga", 0.6743, 0.336, 0.0071], ["Ga", 0.8416, 0.667, 0.0005], ["Ga", 0.8443, 0.1796, 0.9979], ["N", 0.1781, 0.6691, 0.0124], ["N", 0.3446, 0.9988, 0.012], ["N", 0.1785, 0.1712, 0.0155], ["N", 0.3377, 0.4989, 0.0147], ["N", 0.5147, 0.8361, 0.0115], ["N", 0.5076, 0.3361, 0.014], ["N", 0.677, 0.6703, 0.0136], ["N", 0.8436, 0.0123, 0.0131], ["N", 0.6704, 0.1658, 0.013], ["N", 0.842, 0.4994, 0.0148], ["N", 0.0057, 0.8368, 0.0142], ["N", 0.0096, 0.3335, 0.0141], ["Ga", 0.1689, 0.6671, 0.0536], ["Ga", 0.3346, 0.9993, 0.0537], ["Ga", 0.1681, 0.1682, 0.0552], ["Ga", 0.3328, 0.4997, 0.0546], ["Ga", 0.5019, 0.8331, 0.0533], ["Ga", 0.4993, 0.3339, 0.0553], ["Ga", 0.6682, 0.668, 0.0542], ["Ga", 0.834, 0.0019, 0.054], ["Ga", 0.6669, 0.1643, 0.0548], ["Ga", 0.836, 0.5015, 0.0555], ["Ga", 0.0009, 0.8337, 0.0546], ["Ga", 0.0011, 0.3325, 0.0543], ["N", 0.0, 0.5, 0.0678], ["N", 0.1667, 0.8333, 0.0678], ["N", 0.0, 0.0, 0.0678], ["N", 0.1667, 0.3333, 0.0678], ["N", 0.3333, 0.6667, 0.0678], ["N", 0.3333, 0.1667, 0.0678], ["N", 0.5, 0.5, 0.0678], ["N", 0.6667, 0.8333, 0.0678], ["N", 0.5, 0.0, 0.0678], ["N", 0.6667, 0.3333, 0.0678], ["N", 0.8333, 0.6667, 0.0678], ["N", 0.8333, 0.1667, 0.0678], ["Ga", 0.0, 0.5, 0.1087], ["Ga", 0.1667, 0.8333, 0.1087], ["Ga", 0.0, 0.0, 0.1087], ["Ga", 0.1667, 0.3333, 0.1087], ["Ga", 0.3333, 0.6667, 0.1087], ["Ga", 0.3333, 0.1667, 0.1087], ["Ga", 0.5, 0.5, 0.1087], ["Ga", 0.6667, 0.8333, 0.1087], ["Ga", 0.5, 0.0, 0.1087], ["Ga", 0.6667, 0.3333, 0.1087], ["Ga", 0.8333, 0.6667, 0.1087], ["Ga", 0.8333, 0.1667, 0.1087], ["N", 0.1667, 0.6667, 0.1222], ["N", 0.3333, 1.0, 0.1222], ["N", 0.1667, 0.1667, 0.1222], ["N", 0.3333, 0.5, 0.1222], ["N", 0.5, 0.8333, 0.1222], ["N", 0.5, 0.3333, 0.1222], ["N", 0.6667, 0.6667, 0.1222], ["N", 0.8333, 1.0, 0.1222], ["N", 0.6667, 0.1667, 0.1222], ["N", 0.8333, 0.5, 0.1222], ["N", 0.0, 0.8333, 0.1222], ["N", 1.0, 0.3333, 0.1222], ["Ga", 0.1667, 0.6667, 0.1631], ["Ga", 0.3333, 1.0, 0.1631], ["Ga", 0.1667, 0.1667, 0.1631], ["Ga", 0.3333, 0.5, 0.1631], ["Ga", 0.5, 0.8333, 0.1631], ["Ga", 0.5, 0.3333, 0.1631], ["Ga", 0.6667, 0.6667, 0.1631], ["Ga", 0.8333, 1.0, 0.1631], ["Ga", 0.6667, 0.1667, 0.1631], ["Ga", 0.8333, 0.5, 0.1631], ["Ga", 0.0, 0.8333, 0.1631], ["Ga", 1.0, 0.3333, 0.1631], ["N", 0.0, 0.5, 0.1765], ["N", 0.1667, 0.8333, 0.1765], ["N", 0.0, 0.0, 0.1765], ["N", 0.1667, 0.3333, 0.1765], ["N", 0.3333, 0.6667, 0.1765], ["N", 0.3333, 0.1667, 0.1765], ["N", 0.5, 0.5, 0.1765], ["N", 0.6667, 0.8333, 0.1765], ["N", 0.5, 0.0, 0.1765], ["N", 0.6667, 0.3333, 0.1765], ["N", 0.8333, 0.6667, 0.1765], ["N", 0.8333, 0.1667, 0.1765], ["Ga", 0.0, 0.5, 0.2175], ["Ga", 0.1667, 0.8333, 0.2175], ["Ga", 0.0, 0.0, 0.2175], ["Ga", 0.1667, 0.3333, 0.2175], ["Ga", 0.3333, 0.6667, 0.2175], ["Ga", 0.3333, 0.1667, 0.2175], ["Ga", 0.5, 0.5, 0.2175], ["Ga", 0.6667, 0.8333, 0.2175], ["Ga", 0.5, 0.0, 0.2175], ["Ga", 0.6667, 0.3333, 0.2175], ["Ga", 0.8333, 0.6667, 0.2175], ["Ga", 0.8333, 0.1667, 0.2175], ["N", 0.1667, 0.6667, 0.2309], ["N", 0.3333, 1.0, 0.2309], ["N", 0.1667, 0.1667, 0.2309], ["N", 0.3333, 0.5, 0.2309], ["N", 0.5, 0.8333, 0.2309], ["N", 0.5, 0.3333, 0.2309], ["N", 0.6667, 0.6667, 0.2309], ["N", 0.8333, 1.0, 0.2309], ["N", 0.6667, 0.1667, 0.2309], ["N", 0.8333, 0.5, 0.2309], ["N", 0.0, 0.8333, 0.2309], ["N", 1.0, 0.3333, 0.2309], ["H", 0.3333, 1.0, 0.2523], ["H", 0.1667, 0.1667, 0.2523], ["H", 0.3333, 0.5, 0.2523], ["H", 0.5, 0.8333, 0.2523], ["H", 0.6667, 0.6667, 0.2523], ["H", 0.6667, 0.1667, 0.2523], ["H", 0.8333, 0.5, 0.2523], ["H", 0.0, 0.8333, 0.2523], ["H", 1.0, 0.3333, 0.2523], ["O", 0.6839, 0.3987, 0.883], ["O", 0.1048, 0.5059, 0.6753], ["Si", 0.8914, 0.2173, 0.7775], ["O", 0.9094, 0.8998, 0.7356], ["O", 0.3297, 0.8506, 0.7332], ["O", 0.39, 0.1228, 0.7123], ["B", 0.2304, 0.4062, 0.7828], ["B", 0.457, 0.1659, 0.7372], ["Si", 0.5733, 0.7759, 0.7814], ["O", 0.3318, 0.1715, 0.9635], ["O", 0.0331, 0.3617, 0.855], ["O", 0.1682, 0.0682, 0.7819], ["O", 0.0295, 0.8901, 0.695], ["B", 0.3576, 0.3281, 0.7465], ["O", 0.3424, 0.8793, 0.8769], ["O", 0.1475, 0.8296, 0.9622], ["O", 0.5489, 0.915, 0.7119], ["B", 0.4609, 0.5944, 0.9507], ["O", 0.9289, 0.5095, 0.8777], ["B", 0.249, 0.3114, 0.6596], ["O", 0.2765, 0.1258, 0.6223], ["N", 0.2434, 0.3074, 0.7646], ["B", 0.773, 0.8335, 0.7431], ["O", 0.5515, 0.1275, 0.7463], ["O", 0.018, 0.468, 0.9639], ["Si", 0.0064, 0.4513, 0.6476], ["N", 0.2007, 0.3667, 0.8125], ["O", 0.1162, 0.7675, 0.8612], ["Si", 0.0408, 0.5403, 0.9031], ["O", 0.2234, 0.5206, 0.7731], ["Si", 0.7167, 0.4694, 0.7095], ["O", 0.2156, 0.9112, 0.8156], ["O", 0.4994, 0.0989, 0.6227], ["O", 0.2141, 0.1716, 0.9164], ["O", 0.2072, 0.9979, 0.8775], ["O", 0.4442, 0.2132, 0.885], ["B", 0.6891, 0.924, 0.642], ["O", 0.6691, 0.7375, 0.7252], ["B", 0.4094, 0.8258, 0.7143], ["N", 0.6841, 0.052, 0.9167], ["Si", 0.3399, 0.0308, 0.634], ["O", 0.1904, 0.3137, 0.9617], ["Si", 0.3573, 0.7476, 0.8885], ["O", 0.7107, 1.0, 0.6663], ["B", 0.0643, 0.8148, 0.6773], ["O", 0.3304, 0.0413, 0.6678], ["Si", 0.5692, 0.5816, 0.7385], ["N", 0.7444, 0.6175, 0.6286], ["O", 0.0963, 0.5264, 0.6204], ["Si", 0.0834, 0.4188, 0.8237], ["B", 0.9897, 0.7465, 0.8511], ["O", 0.69, 0.7987, 0.6459], ["O", 0.5625, 0.1188, 0.6826], ["O", 0.6604, 0.6771, 0.8514], ["O", 0.0517, 0.0454, 0.9638], ["O", 0.0783, 0.8326, 0.7402], ["Si", 0.7611, 0.7469, 0.8777], ["O", 0.3936, 0.6566, 0.9626], ["O", 0.8924, 0.1379, 0.873], ["B", 0.4492, 0.3974, 0.6965], ["B", 0.905, 0.2589, 0.8639], ["O", 0.5079, 0.42, 0.9072], ["B", 0.7139, 0.1137, 0.9445], ["O", 0.7443, 0.8795, 0.8856], ["O", 0.4463, 0.8283, 0.9174], ["N", 0.1578, 0.709, 0.7774], ["B", 0.4308, 0.0944, 0.6873], ["O", 0.9685, 0.3844, 0.9186], ["O", 0.5105, 0.88, 0.7745], ["Si", 0.5566, 0.0473, 0.775], ["Si", 0.3008, 0.3211, 0.8336], ["O", 0.5105, 0.5188, 0.9642], ["B", 0.1863, 0.604, 0.7879], ["B", 0.5504, 0.9448, 0.9276], ["Si", 0.6522, 0.0471, 0.6921], ["O", 0.4303, 0.4773, 0.8399], ["O", 0.2493, 0.8683, 0.6239], ["O", 0.6854, 0.527, 0.7387], ["B", 0.1312, 0.1672, 0.7746], ["O", 0.5329, 0.7353, 0.8139], ["O", 0.5664, 0.3872, 0.6926], ["Si", 0.1661, 0.753, 0.7436], ["O", 0.8725, 0.6366, 0.9648], ["B", 0.2252, 0.8875, 0.8721], ["Si", 0.9121, 0.9414, 0.944], ["Si", 0.8494, 0.6137, 0.6539], ["Si", 0.1759, 0.6439, 0.6942], ["B", 0.5492, 0.3438, 0.8914], ["O", 0.8081, 0.5947, 0.6875], ["N", 0.1574, 0.5958, 0.818], ["O", 0.4188, 0.2469, 0.7526], ["O", 0.4432, 0.0712, 0.7931], ["Si", 0.2766, 0.1608, 0.8863], ["O", 0.0317, 0.6561, 0.9212], ["O", 0.5734, 0.0103, 0.9566], ["O", 0.8983, 0.301, 0.749], ["O", 0.9681, 0.7017, 0.8237], ["O", 0.7087, 0.6436, 0.9042], ["N", 0.8285, 0.2212, 0.9588], ["Si", 0.2955, 0.068, 0.8013], ["O", 0.8774, 0.4822, 0.6484], ["O", 0.2057, 0.3348, 0.6318], ["B", 0.9416, 0.358, 0.9471], ["O", 0.7734, 0.8685, 0.9629], ["O", 0.7224, 0.1173, 0.784], ["Si", 0.0423, 0.2076, 0.6428], ["O", 0.9473, 0.2816, 0.646], ["O", 0.9907, 0.7665, 0.6529], ["O", 0.9131, 0.7815, 0.8675], ["N", 0.4219, 0.4393, 0.7243], ["O", 0.495, 0.6152, 0.9226], ["O", 0.3445, 0.7095, 0.6972], ["O", 0.4386, 0.7011, 0.8663], ["O", 0.7884, 0.273, 0.8649], ["O", 0.9753, 0.082, 0.6214], ["Si", 0.5078, 0.6464, 0.8426], ["O", 0.7855, 0.159, 0.7103], ["Si", 0.2072, 0.1863, 0.9499], ["B", 0.5726, 0.5602, 0.912], ["O", 0.1259, 0.2078, 0.6713], ["O", 0.3724, 0.3802, 0.6725], ["B", 0.7986, 0.3933, 0.8749], ["O", 0.2066, 0.609, 0.8951], ["N", 0.6773, 0.9729, 0.6148], ["O", 0.1052, 0.61, 0.7251], ["O", 0.9206, 0.0538, 0.9217], ["O", 0.3433, 0.2109, 0.8197], ["O", 0.9947, 0.1466, 0.7764], ["B", 0.6468, 0.6715, 0.6332], ["B", 0.8209, 0.2777, 0.7252], ["O", 0.7351, 0.8563, 0.7695], ["O", 0.7856, 0.3746, 0.716], ["O", 0.5143, 0.5979, 0.6227], ["B", 0.0058, 0.8734, 0.7231], ["O", 0.5116, 0.6186, 0.7671], ["O", 0.2372, 0.2475, 0.8638], ["Si", 0.1234, 0.7386, 0.8115], ["Si", 0.8075, 0.0334, 0.8981], ["Si", 0.0032, 0.7381, 0.9452], ["O", 0.1566, 0.7719, 0.6838], ["O", 0.9584, 0.841, 0.9292], ["O", 0.9485, 0.3302, 0.803]]}, "structure_after_r2scan": {"lattice_angstrom": [[9.567, 5.524, 0.0], [-9.567, 5.524, 0.0], [0.0, 0.0, 47.764]], "sites_fractional": [["Ga", 0.0021, 0.4974, 0.5867], ["Ga", 0.1704, 0.836, 0.5875], ["Ga", 0.9986, 0.0048, 0.587], ["Ga", 0.1653, 0.3307, 0.5871], ["Ga", 0.3288, 0.6647, 0.5822], ["Ga", 0.3288, 0.1622, 0.5861], ["Ga", 0.5005, 0.5114, 0.5882], ["Ga", 0.6635, 0.8432, 0.586], ["Ga", 0.5075, 0.0007, 0.5925], ["Ga", 0.6636, 0.332, 0.5836], ["Ga", 0.817, 0.6625, 0.5909], ["Ga", 0.8122, 0.1339, 0.5912], ["N", 0.1628, 0.6659, 0.5728], ["N", 0.3362, 0.0008, 0.5726], ["N", 0.1656, 0.1687, 0.573], ["N", 0.3268, 0.4961, 0.5737], ["N", 0.4897, 0.8315, 0.5729], ["N", 0.4983, 0.3392, 0.5759], ["N", 0.6646, 0.6738, 0.573], ["N", 0.836, 0.9968, 0.5706], ["N", 0.667, 0.1677, 0.5748], ["N", 0.8328, 0.502, 0.5758], ["N", 0.9944, 0.8303, 0.5774], ["N", 0.991, 0.3206, 0.5765], ["Ga", 0.166, 0.6677, 0.5323], ["Ga", 0.3345, 0.9997, 0.5333], ["Ga", 0.1659, 0.1664, 0.5327], ["Ga", 0.3323, 0.4985, 0.5325], ["Ga", 0.4995, 0.8349, 0.5326], ["Ga", 0.4985, 0.3338, 0.5333], ["Ga", 0.6675, 0.6689, 0.5331], ["Ga", 0.8341, 0.0004, 0.5318], ["Ga", 0.6667, 0.1647, 0.5336], ["Ga", 0.8342, 0.5019, 0.5335], ["Ga", 0.9987, 0.8331, 0.5347], ["Ga", 0.9975, 0.3292, 0.5346], ["N", 0.0, 0.5, 0.5196], ["N", 0.1667, 0.8333, 0.5196], ["N", 0.0, 0.0, 0.5196], ["N", 0.1667, 0.3333, 0.5196], ["N", 0.3333, 0.6667, 0.5196], ["N", 0.3333, 0.1667, 0.5196], ["N", 0.5, 0.5, 0.5196], ["N", 0.6667, 0.8333, 0.5196], ["N", 0.5, 0.0, 0.5196], ["N", 0.6667, 0.3333, 0.5196], ["N", 0.8333, 0.6667, 0.5196], ["N", 0.8333, 0.1667, 0.5196], ["Ga", 0.0, 0.5, 0.4787], ["Ga", 0.1667, 0.8333, 0.4787], ["Ga", 0.0, 0.0, 0.4787], ["Ga", 0.1667, 0.3333, 0.4787], ["Ga", 0.3333, 0.6667, 0.4787], ["Ga", 0.3333, 0.1667, 0.4787], ["Ga", 0.5, 0.5, 0.4787], ["Ga", 0.6667, 0.8333, 0.4787], ["Ga", 0.5, 0.0, 0.4787], ["Ga", 0.6667, 0.3333, 0.4787], ["Ga", 0.8333, 0.6667, 0.4787], ["Ga", 0.8333, 0.1667, 0.4787], ["N", 0.1667, 0.6667, 0.4653], ["N", 0.3333, 1.0, 0.4653], ["N", 0.1667, 0.1667, 0.4653], ["N", 0.3333, 0.5, 0.4653], ["N", 0.5, 0.8333, 0.4653], ["N", 0.5, 0.3333, 0.4653], ["N", 0.6667, 0.6667, 0.4653], ["N", 0.8333, 1.0, 0.4653], ["N", 0.6667, 0.1667, 0.4653], ["N", 0.8333, 0.5, 0.4653], ["N", 0.0, 0.8333, 0.4653], ["N", 1.0, 0.3333, 0.4653], ["Ga", 0.1667, 0.6667, 0.4243], ["Ga", 0.3333, 1.0, 0.4243], ["Ga", 0.1667, 0.1667, 0.4243], ["Ga", 0.3333, 0.5, 0.4243], ["Ga", 0.5, 0.8333, 0.4243], ["Ga", 0.5, 0.3333, 0.4243], ["Ga", 0.6667, 0.6667, 0.4243], ["Ga", 0.8333, 1.0, 0.4243], ["Ga", 0.6667, 0.1667, 0.4243], ["Ga", 0.8333, 0.5, 0.4243], ["Ga", 0.0, 0.8333, 0.4243], ["Ga", 1.0, 0.3333, 0.4243], ["N", 0.0, 0.5, 0.4109], ["N", 0.1667, 0.8333, 0.4109], ["N", 0.0, 0.0, 0.4109], ["N", 0.1667, 0.3333, 0.4109], ["N", 0.3333, 0.6667, 0.4109], ["N", 0.3333, 0.1667, 0.4109], ["N", 0.5, 0.5, 0.4109], ["N", 0.6667, 0.8333, 0.4109], ["N", 0.5, 0.0, 0.4109], ["N", 0.6667, 0.3333, 0.4109], ["N", 0.8333, 0.6667, 0.4109], ["N", 0.8333, 0.1667, 0.4109], ["Ga", 0.0, 0.5, 0.3699], ["Ga", 0.1667, 0.8333, 0.3699], ["Ga", 0.0, 0.0, 0.3699], ["Ga", 0.1667, 0.3333, 0.3699], ["Ga", 0.3333, 0.6667, 0.3699], ["Ga", 0.3333, 0.1667, 0.3699], ["Ga", 0.5, 0.5, 0.3699], ["Ga", 0.6667, 0.8333, 0.3699], ["Ga", 0.5, 0.0, 0.3699], ["Ga", 0.6667, 0.3333, 0.3699], ["Ga", 0.8333, 0.6667, 0.3699], ["Ga", 0.8333, 0.1667, 0.3699], ["N", 0.1667, 0.6667, 0.3565], ["N", 0.3333, 1.0, 0.3565], ["N", 0.1667, 0.1667, 0.3565], ["N", 0.3333, 0.5, 0.3565], ["N", 0.5, 0.8333, 0.3565], ["N", 0.5, 0.3333, 0.3565], ["N", 0.6667, 0.6667, 0.3565], ["N", 0.8333, 1.0, 0.3565], ["N", 0.6667, 0.1667, 0.3565], ["N", 0.8333, 0.5, 0.3565], ["N", 0.0, 0.8333, 0.3565], ["N", 1.0, 0.3333, 0.3565], ["H", 0.3333, 1.0, 0.3352], ["H", 0.1667, 0.1667, 0.3352], ["H", 0.3333, 0.5, 0.3352], ["H", 0.5, 0.8333, 0.3352], ["H", 0.6667, 0.6667, 0.3352], ["H", 0.6667, 0.1667, 0.3352], ["H", 0.8333, 0.5, 0.3352], ["H", 0.0, 0.8333, 0.3352], ["H", 1.0, 0.3333, 0.3352], ["Ga", 0.0045, 0.498, 0.0003], ["Ga", 0.1659, 0.8331, 0.9992], ["Ga", 0.0071, 0.0077, 0.0029], ["Ga", 0.1722, 0.3345, 0.9997], ["Ga", 0.3379, 0.6634, 0.9995], ["Ga", 0.3363, 0.1662, 0.0003], ["Ga", 0.5017, 0.5055, 0.0005], ["Ga", 0.6827, 0.8381, 0.9983], ["Ga", 0.5049, 0.9964, 0.9982], ["Ga", 0.6709, 0.3353, 0.0064], ["Ga", 0.8374, 0.6659, 0.001], ["Ga", 0.8381, 0.1772, 0.9977], ["N", 0.1713, 0.668, 0.0125], ["N", 0.3394, 0.9983, 0.0118], ["N", 0.1739, 0.1697, 0.0151], ["N", 0.334, 0.4984, 0.0148], ["N", 0.51, 0.8345, 0.0117], ["N", 0.5035, 0.3365, 0.013], ["N", 0.6728, 0.6695, 0.0136], ["N", 0.8392, 0.0108, 0.0131], ["N", 0.6655, 0.1645, 0.0132], ["N", 0.8384, 0.4986, 0.015], ["N", 0.0018, 0.8371, 0.0142], ["N", 0.0047, 0.3317, 0.0138], ["Ga", 0.1676, 0.6668, 0.0536], ["Ga", 0.3342, 0.9992, 0.0535], ["Ga", 0.1674, 0.1679, 0.055], ["Ga", 0.3324, 0.4994, 0.0546], ["Ga", 0.5016, 0.8331, 0.0533], ["Ga", 0.4989, 0.3341, 0.0547], ["Ga", 0.6676, 0.6677, 0.0541], ["Ga", 0.8336, 0.0017, 0.0539], ["Ga", 0.6665, 0.1643, 0.0546], ["Ga", 0.8355, 0.5012, 0.0555], ["Ga", 0.0004, 0.834, 0.0546], ["Ga", 0.0007, 0.3323, 0.0541], ["N", 0.0, 0.5, 0.0678], ["N", 0.1667, 0.8333, 0.0678], ["N", 0.0, 0.0, 0.0678], ["N", 0.1667, 0.3333, 0.0678], ["N", 0.3333, 0.6667, 0.0678], ["N", 0.3333, 0.1667, 0.0678], ["N", 0.5, 0.5, 0.0678], ["N", 0.6667, 0.8333, 0.0678], ["N", 0.5, 0.0, 0.0678], ["N", 0.6667, 0.3333, 0.0678], ["N", 0.8333, 0.6667, 0.0678], ["N", 0.8333, 0.1667, 0.0678], ["Ga", 0.0, 0.5, 0.1087], ["Ga", 0.1667, 0.8333, 0.1087], ["Ga", 0.0, 0.0, 0.1087], ["Ga", 0.1667, 0.3333, 0.1087], ["Ga", 0.3333, 0.6667, 0.1087], ["Ga", 0.3333, 0.1667, 0.1087], ["Ga", 0.5, 0.5, 0.1087], ["Ga", 0.6667, 0.8333, 0.1087], ["Ga", 0.5, 0.0, 0.1087], ["Ga", 0.6667, 0.3333, 0.1087], ["Ga", 0.8333, 0.6667, 0.1087], ["Ga", 0.8333, 0.1667, 0.1087], ["N", 0.1667, 0.6667, 0.1222], ["N", 0.3333, 1.0, 0.1222], ["N", 0.1667, 0.1667, 0.1222], ["N", 0.3333, 0.5, 0.1222], ["N", 0.5, 0.8333, 0.1222], ["N", 0.5, 0.3333, 0.1222], ["N", 0.6667, 0.6667, 0.1222], ["N", 0.8333, 1.0, 0.1222], ["N", 0.6667, 0.1667, 0.1222], ["N", 0.8333, 0.5, 0.1222], ["N", 0.0, 0.8333, 0.1222], ["N", 1.0, 0.3333, 0.1222], ["Ga", 0.1667, 0.6667, 0.1631], ["Ga", 0.3333, 1.0, 0.1631], ["Ga", 0.1667, 0.1667, 0.1631], ["Ga", 0.3333, 0.5, 0.1631], ["Ga", 0.5, 0.8333, 0.1631], ["Ga", 0.5, 0.3333, 0.1631], ["Ga", 0.6667, 0.6667, 0.1631], ["Ga", 0.8333, 1.0, 0.1631], ["Ga", 0.6667, 0.1667, 0.1631], ["Ga", 0.8333, 0.5, 0.1631], ["Ga", 0.0, 0.8333, 0.1631], ["Ga", 1.0, 0.3333, 0.1631], ["N", 0.0, 0.5, 0.1765], ["N", 0.1667, 0.8333, 0.1765], ["N", 0.0, 0.0, 0.1765], ["N", 0.1667, 0.3333, 0.1765], ["N", 0.3333, 0.6667, 0.1765], ["N", 0.3333, 0.1667, 0.1765], ["N", 0.5, 0.5, 0.1765], ["N", 0.6667, 0.8333, 0.1765], ["N", 0.5, 0.0, 0.1765], ["N", 0.6667, 0.3333, 0.1765], ["N", 0.8333, 0.6667, 0.1765], ["N", 0.8333, 0.1667, 0.1765], ["Ga", 0.0, 0.5, 0.2175], ["Ga", 0.1667, 0.8333, 0.2175], ["Ga", 0.0, 0.0, 0.2175], ["Ga", 0.1667, 0.3333, 0.2175], ["Ga", 0.3333, 0.6667, 0.2175], ["Ga", 0.3333, 0.1667, 0.2175], ["Ga", 0.5, 0.5, 0.2175], ["Ga", 0.6667, 0.8333, 0.2175], ["Ga", 0.5, 0.0, 0.2175], ["Ga", 0.6667, 0.3333, 0.2175], ["Ga", 0.8333, 0.6667, 0.2175], ["Ga", 0.8333, 0.1667, 0.2175], ["N", 0.1667, 0.6667, 0.2309], ["N", 0.3333, 1.0, 0.2309], ["N", 0.1667, 0.1667, 0.2309], ["N", 0.3333, 0.5, 0.2309], ["N", 0.5, 0.8333, 0.2309], ["N", 0.5, 0.3333, 0.2309], ["N", 0.6667, 0.6667, 0.2309], ["N", 0.8333, 1.0, 0.2309], ["N", 0.6667, 0.1667, 0.2309], ["N", 0.8333, 0.5, 0.2309], ["N", 0.0, 0.8333, 0.2309], ["N", 1.0, 0.3333, 0.2309], ["H", 0.3333, 1.0, 0.2523], ["H", 0.1667, 0.1667, 0.2523], ["H", 0.3333, 0.5, 0.2523], ["H", 0.5, 0.8333, 0.2523], ["H", 0.6667, 0.6667, 0.2523], ["H", 0.6667, 0.1667, 0.2523], ["H", 0.8333, 0.5, 0.2523], ["H", 0.0, 0.8333, 0.2523], ["H", 1.0, 0.3333, 0.2523], ["O", 0.6548, 0.406, 0.8812], ["O", 0.0478, 0.4739, 0.677], ["Si", 0.8508, 0.2025, 0.7788], ["O", 0.8719, 0.8866, 0.7332], ["O", 0.287, 0.825, 0.7328], ["O", 0.341, 0.0959, 0.7133], ["B", 0.1905, 0.3947, 0.7827], ["B", 0.411, 0.1446, 0.7379], ["Si", 0.5406, 0.7647, 0.781], ["O", 0.3179, 0.1669, 0.9628], ["O", 0.997, 0.3576, 0.8556], ["O", 0.1279, 0.0547, 0.7822], ["O", 0.9862, 0.8623, 0.6931], ["B", 0.3174, 0.3138, 0.747], ["O", 0.3116, 0.8716, 0.8769], ["O", 0.1355, 0.8293, 0.9622], ["O", 0.502, 0.8805, 0.7106], ["B", 0.433, 0.5938, 0.9504], ["O", 0.8987, 0.507, 0.8793], ["B", 0.225, 0.3074, 0.6595], ["O", 0.2746, 0.1258, 0.6225], ["N", 0.2032, 0.2946, 0.7649], ["B", 0.7361, 0.8197, 0.7414], ["O", 0.5064, 0.1069, 0.7468], ["O", 0.9998, 0.4608, 0.9636], ["Si", 0.9671, 0.4292, 0.6472], ["N", 0.1599, 0.3544, 0.8124], ["O", 0.0836, 0.7594, 0.862], ["Si", 0.0171, 0.534, 0.9031], ["O", 0.1855, 0.5106, 0.7731], ["Si", 0.6767, 0.4439, 0.7097], ["O", 0.1738, 0.8989, 0.8161], ["O", 0.4798, 0.0711, 0.6251], ["O", 0.1945, 0.1675, 0.9161], ["O", 0.1793, 0.9926, 0.877], ["O", 0.417, 0.2137, 0.8822], ["B", 0.6711, 0.9158, 0.6428], ["O", 0.6328, 0.7186, 0.7242], ["B", 0.3626, 0.7932, 0.7143], ["N", 0.6629, 0.0435, 0.9171], ["Si", 0.3198, 0.0165, 0.6347], ["O", 0.183, 0.3142, 0.9617], ["Si", 0.3303, 0.7419, 0.8882], ["O", 0.6743, 0.986, 0.6668], ["B", 0.0253, 0.786, 0.6766], ["O", 0.2942, 0.019, 0.668], ["Si", 0.5344, 0.5655, 0.7386], ["N", 0.7137, 0.6003, 0.6271], ["O", 0.0684, 0.5201, 0.6224], ["Si", 0.0452, 0.4085, 0.824], ["B", 0.9554, 0.7354, 0.8523], ["O", 0.6744, 0.791, 0.6466], ["O", 0.5209, 0.0957, 0.6851], ["O", 0.622, 0.6538, 0.8533], ["O", 0.0366, 0.0466, 0.9629], ["O", 0.0402, 0.8192, 0.7391], ["Si", 0.7264, 0.7354, 0.8783], ["O", 0.3626, 0.6514, 0.9625], ["O", 0.8575, 0.1311, 0.872], ["B", 0.4143, 0.3825, 0.6973], ["B", 0.8696, 0.2541, 0.8647], ["O", 0.4735, 0.4168, 0.9054], ["B", 0.6956, 0.1048, 0.9448], ["O", 0.7124, 0.8722, 0.8833], ["O", 0.4217, 0.826, 0.9169], ["N", 0.1168, 0.6972, 0.7777], ["B", 0.388, 0.0698, 0.6889], ["O", 0.9457, 0.3777, 0.9182], ["O", 0.4719, 0.8646, 0.7749], ["Si", 0.5154, 0.0315, 0.7759], ["Si", 0.2623, 0.3114, 0.8331], ["O", 0.4992, 0.5319, 0.9635], ["B", 0.1479, 0.5934, 0.788], ["B", 0.5284, 0.9391, 0.9275], ["Si", 0.6089, 0.0209, 0.6934], ["O", 0.3918, 0.4682, 0.8385], ["O", 0.2203, 0.857, 0.624], ["O", 0.6496, 0.5092, 0.7382], ["B", 0.0922, 0.1552, 0.7753], ["O", 0.5139, 0.7292, 0.814], ["O", 0.524, 0.3597, 0.694], ["Si", 0.1231, 0.7356, 0.7436], ["O", 0.8604, 0.6352, 0.9651], ["B", 0.1939, 0.8794, 0.8723], ["Si", 0.8974, 0.9391, 0.9431], ["Si", 0.8095, 0.5833, 0.6531], ["Si", 0.1272, 0.6138, 0.6955], ["B", 0.5189, 0.3449, 0.8892], ["O", 0.7669, 0.5626, 0.6863], ["N", 0.1192, 0.5851, 0.8181], ["O", 0.3756, 0.2293, 0.7526], ["O", 0.4014, 0.0552, 0.7937], ["Si", 0.2486, 0.1557, 0.8852], ["O", 0.019, 0.6536, 0.9218], ["O", 0.5552, 0.0048, 0.9572], ["O", 0.8568, 0.2828, 0.7498], ["O", 0.9303, 0.6877, 0.8251], ["O", 0.6754, 0.6436, 0.9066], ["N", 0.8127, 0.2132, 0.9586], ["Si", 0.2549, 0.0552, 0.8017], ["O", 0.8297, 0.4475, 0.6459], ["O", 0.1842, 0.3264, 0.6312], ["B", 0.9229, 0.3509, 0.9468], ["O", 0.7596, 0.8699, 0.9623], ["O", 0.6811, 0.1037, 0.785], ["Si", 0.0217, 0.1955, 0.6418], ["O", 0.9192, 0.2622, 0.6423], ["O", 0.9543, 0.7321, 0.652], ["O", 0.8786, 0.7701, 0.8686], ["N", 0.385, 0.425, 0.7246], ["O", 0.4525, 0.604, 0.9218], ["O", 0.2943, 0.6717, 0.6986], ["O", 0.411, 0.698, 0.8654], ["O", 0.7544, 0.2699, 0.8666], ["O", 0.967, 0.0659, 0.6218], ["Si", 0.4768, 0.6364, 0.8425], ["O", 0.7386, 0.1279, 0.713], ["Si", 0.1942, 0.1844, 0.9495], ["B", 0.5368, 0.5548, 0.9121], ["O", 0.1015, 0.204, 0.6712], ["O", 0.3469, 0.3775, 0.6724], ["B", 0.7681, 0.3934, 0.8755], ["O", 0.1813, 0.6004, 0.8942], ["N", 0.6734, 0.968, 0.6151], ["O", 0.0545, 0.5886, 0.726], ["O", 0.899, 0.0419, 0.9193], ["O", 0.3048, 0.2008, 0.8192], ["O", 0.9553, 0.1339, 0.7774], ["B", 0.6268, 0.6669, 0.6326], ["B", 0.777, 0.2517, 0.7263], ["O", 0.6987, 0.8474, 0.7673], ["O", 0.743, 0.3469, 0.7156], ["O", 0.4969, 0.6039, 0.6206], ["B", 0.9663, 0.8553, 0.7214], ["O", 0.4799, 0.6066, 0.7671], ["O", 0.2013, 0.2388, 0.8635], ["Si", 0.0844, 0.7263, 0.8118], ["Si", 0.7813, 0.0237, 0.8971], ["Si", 0.9908, 0.7366, 0.9454], ["O", 0.1197, 0.7471, 0.6838], ["O", 0.9449, 0.838, 0.9293], ["O", 0.9079, 0.3174, 0.8039]]}, "definitions": "The barrier for holes is the channel's valence edge less the insulator's, and that for electrons is the insulator's conduction edge less the channel's. By our own rule, the glass's valence edge passes over one filled level for every 20 anions, which in oxides usually puts it 0.2 to 0.7 eV under the highest, and with nitrogen can put it further. Its conduction edge passes over up to as many empty levels that are spread over fewer than ten atoms.", "notes_on_the_results": {"known_limit": "Against 12 measured cases on GaN and SiC, ten of this method's conduction edges were within about 0.8 eV, as often high as low. MgO's was about 3 eV too low, and that of an oxide of Al and Ti 1.5 eV too high. So a change in the barrier for electrons between insulators was no better than predicting none. "}, "run_times": ["r²SCAN and HSE06 on the channel's crystal (4 atoms): 11 s on 16 vCPUs (Intel Xeon).", "melt, quench and vibrations of the glass with PET-MAD, 6 runs (128 atoms): 2,780 to 3,045 s each on 4 vCPUs (AMD EPYC).", "r²SCAN relaxation of the glass in the DFT code, 6 runs (128 atoms): 94 to 428 s each on 16 vCPUs (AMD EPYC, Intel Xeon).", "levels of the glass in the DFT code, once with HSE06 and twice with dielectric-dependent PBE0, 6 runs (128 atoms): 265 to 539 s each on 16 vCPUs (AMD EPYC, Intel Xeon).", "melt and quench of the insulator on the channel with PET-MAD, 10 runs (310 atoms): 1,288 to 3,826 s each on 16 vCPUs (AMD EPYC).", "r²SCAN relaxation of the stack in the DFT code, 10 runs (400 atoms): 438 to 1,056 s each on 16 vCPUs (AMD EPYC, Intel Xeon)."]}